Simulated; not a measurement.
{"formula": "Sc4Pt2Al", "space_group": "R-3m", "property": "orbital make-up of the electronic states", "method": {"name": "r²SCAN, with Löwdin's projections of the states", "program": "our DFT code", "known_error": "In our tests on 61 crystals, our DFT code and VASP agreed within 0.05 eV on a centre and 1 point on a share nine times in ten, but another choice of orbitals often changes a share by 10 to 60% of itself, and typically moves a centre by 0.1 eV, or by 0.3 for an early metal's d and 0.7 for a metal's p."}, "notes": ["Our DFT code projects the states on free atoms' orbitals, made orthogonal by Löwdin's method, and our own script averages over energy, so counts and shares are approximate.", "A shell's centre is the mean energy of the middle 80% of its filled states, over all its element's atoms, and its marks are the means around their 10% and 90% points. Its count includes its share of the bonds, so a formally empty shell has one too.", "Energies are from the Fermi level, and states are counted down to −12 eV, or −17 for Sc 3d and Al 3p. A shell may have gaps between its marks, so its centre is a mean and needn't be a level. Weight in a distant band can pull a mark far out, and the centre too.", "Densities of states are of both spins, and are converged to about 5%, except beside narrow peaks and in dips. Those at the Fermi level are averaged over about 0.1 eV, so beside a steep edge they take in its tail.", "The rest of the states lies in shells that aren't named, such as most elements' outer s, or in no orbital, as between the atoms. Most metals' empty p shells aren't projected on, so their neighbours' counts and shares take in part of that weight.", "The d shell of Sc is wide enough to take in part of the neighbours' states, so its weight in the filled states and at the Fermi level can be too high.", "These states are calculated without spin–orbit coupling, which would split Pt 5d."], "structure": {"cell": {"a": 4.63, "c": 22.456}, "sites": [["Sc", "6c", 0, 0, 0.1296], ["Sc", "6c", 0, 0, 0.3828], ["Pt", "6c", 0, 0, 0.2531], ["Al", "3a", 0, 0, 0]], "relaxed_in": "r²SCAN", "starting_structure": "a calculated one from the Alexandria database"}, "values": {"filled_shells": {"Sc 3d": {"electrons_per_atom": 1.8, "centre_eV": -2.21, "lower_mark_eV": -4.7, "upper_mark_eV": -0.3}, "Pt 5d": {"electrons_per_atom": 8.9, "centre_eV": -4.03, "lower_mark_eV": -4.5, "upper_mark_eV": -3.3}, "Al 3p": {"electrons_per_atom": 2.7, "centre_eV": -2.54, "lower_mark_eV": -5.4, "upper_mark_eV": -0.7}}, "states_at_the_fermi_level_per_eV_per_atom": 0.65, "mean_states_per_eV_per_atom_in_ranges_from_the_fermi_level": {"−1.5 to 0 eV": 0.62, "−0.3 to 0 eV": 0.56, "0 to 0.3 eV": 0.51, "0 to 1.5 eV": 1.09}, "shares_at_the_fermi_level_percent": {"Sc 3d": 67, "Pt 5d": 4, "Al 3p": 4, "the rest": 24}, "states_at_the_fermi_level_per_eV_per_atom_of_its_element": {"Sc 3d": 0.76, "Pt 5d": 0.1, "Al 3p": 0.19}}, "ground_state": {"method": "r²SCAN", "program": "our DFT code", "energy_above_hull_meV_per_atom": 63, "magnetic_order": "none"}, "notes_on_the_results": {"notes": ["Within 1.5 eV of the Fermi level the density of states, per eV and atom and averaged over about 0.1 eV, is highest (1.93) at +1.45 eV. Within 1.5 eV of the Fermi level it is lowest (0.34) at +0.30 eV."]}, "run_times": {"this_property": ["Our DFT code, r²SCAN single point with density of states (7 atoms, 9×9×9 k-mesh, 17×17×17 k-mesh for the density of states): 20 s on 16 vCPUs (AMD EPYC)."]}}